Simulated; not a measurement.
{"formula": "Ge2TeSe", "space_group": "R3m", "property": "point defect", "of": {"defect": "Te on Se's site"}, "method": {"name": "HSE06 supercell at one k-point, with the atoms held where r²SCAN+rVV10 left them after a search in PBEsol, and corrected for its size", "program": "VASP 6.6.1, with our DFT code for the band gap and the permittivities, our DFT code for the step to the valence-band top, and pydefect 0.10.1 for the correction", "known_error": "This sort of defect wasn't checked systematically, but donors' levels deeper than 0.1 eV were 0.3 eV from measured ones on average, and anion vacancies' 0.5 eV. Any check of this hybrid's levels against measurement, here or in the notes, used r²SCAN's step from the supercell's highest filled level to the valence-band top. None was repeated with the hybrid's own step, which is used here. That step is calculated in our DFT code, and is taken to be the same in VASP. At its one k-point the perfect supercell has relaxed to a structure that differs by 0.08 Å (root mean square) from the crystal's own cell. The band edges are that cell's, and the supercell's may differ, so the levels' places in the gap are less sure."}, "notes": ["Charges from +2 to −2 were calculated, in a supercell of 48 atoms whose images lie 11.4 Å apart. There, at one mean-value k-point, away from Γ, VASP relaxed 15 defect structures with PBEsol, and then, with r²SCAN+rVV10, the best at each charge that the defect held. A relaxation stops, often at its first step in the second functional, once it is predicted to gain under 4 meV more in the first or 8 meV in the second, and that gain is counted. One that runs out of steps may have up to 50 meV left. The size correction (after Kumagai and Oba) uses a static permittivity of 16 to 26 by axis.", "An electron that might trap itself beside it wasn't sought. Only the nearest neighbours are listed, so longer bonds may be left out.", "The remaining notes are on the crystal's structure and ground state.", "With spin–orbit coupling a gap in r²SCAN+rVV10 is usually too narrow, so it needn't be nearer the real one than the gap without."], "caution": "Some of these results are doubtful; see the notes after them.", "structure": {"cell": {"a": 3.941, "c": 23.933}, "sites": [["Ge", "3a", 0, 0, 0], ["Ge", "3a", 0, 0, 0.17], ["Te", "3a", 0, 0, 0.5681], ["Se", "3a", 0, 0, 0.3864]], "relaxed_in": "r²SCAN+rVV10", "starting_structure": "a calculated one from the Alexandria database"}, "values": {"host_band_gap_eV": 0.45, "stable_charges": [0, -2], "further_charges_may_be_stable": true, "transition_levels": [{"charges": "0/-2", "above_valence_band_eV": 0.34, "below_conduction_band_eV": 0.11}]}, "ground_state": {"method": "r²SCAN+rVV10", "program": "our DFT code", "energy_above_hull_meV_per_atom": 85, "magnetic_order": "none"}, "notes_on_the_results": {"notes": ["VASP then ran HSE06 on two of the defect's structures and on the perfect cell, with the atoms held. Those are the states that were stable in r²SCAN or might become so, and the hybrid hasn't tested any other charge. The valence-band top is the perfect cell's highest level, moved by HSE06's own step from its k-point to the true top, and the gap of 0.5 eV is HSE06's by our DFT code. These values leave out spin–orbit coupling, which narrows the ground state's gap by 0.14 eV. The step from the perfect cell's highest filled level to the valence-band top is 0.51 eV, by two HSE06 runs in our DFT code on r²SCAN+rVV10's structures: the perfect supercell at its one k-point, and the crystal's own cell on a k-mesh. Having only one k-point shifts that level, usually downwards through the exact exchange, and counting the step from it cancels that error.", "As the Fermi level rises through the gap, the defect's charge goes from 0 to −2. (0/−2) lies 0.34 eV above the valence-band top and 0.11 eV below the conduction-band bottom. It takes more than one electron at once, and there the charge −1 lies at most 0.11 eV higher (which is what a free electron adds to the charge of 0), so the size of any negative U isn't known. No positive state was found to be stable in the gap.", "Counting from the valence-band top, the study from r²SCAN+rVV10's energies, in the same gap, has (0/−2) at 0.33 eV.", "At a charge of 0, it has 3 Ge at 2.79 Å, where Se had 3 Ge at 2.61 Å. At a charge of −2, it has 5 Ge at 2.79 to 3.34 Å, where Se had 3 Ge at 2.61 Å, and 2 Ge atoms have moved 0.6 to 0.8 Å off their sites.", "That near the conduction-band bottom, and at so high a charge, (0/−2) may not lie in the gap at all, given the error of the correction for the cell's size.", "The remaining notes are on the crystal's structure and ground state.", "Another structure of this formula, one from the Materials Project in space group R-3m, whose strongest bonds, judged by their lengths, form a three-dimensional network, lies 11 meV per atom below the crystal.", "In r²SCAN+rVV10, a gap as narrow as this crystal's is often half the real one, or less."]}, "run_times": {"this_property": ["Our DFT code, r²SCAN single point, 2 runs (4 atoms): 5 s (100 k-points) and 7 s (432 k-points) on 4 vCPUs (AMD EPYC).", "Our DFT code, r²SCAN single point with band energies, 6 runs (4 atoms, 256 k-points): from 6 s (bands at 23 k-points) to 10 s (bands at 152 k-points) on 4 vCPUs (AMD EPYC), summing to 45 s.", "Our DFT code, HSE06 single point with band energies (4 atoms, 196 k-points, bands at 6 k-points): 80 s on 16 vCPUs (AMD EPYC).", "Our DFT code, r²SCAN DFPT Γ-point phonons, permittivity and Born charges with their ground state (4 atoms, 256 k-points, 864-point k-mesh for the density and further k-points of its own for the field's response): 37 s on 16 vCPUs (AMD EPYC).", "pydefect, finite-size charge corrections, 14 runs: 2 to 3 s each on 4 vCPUs (AMD EPYC), summing to 36 s.", "Our DFT code, HSE06 single point of the perfect supercell for the step to the valence-band top (48 atoms, 1 k-point): 19 s on 16 vCPUs (Intel Xeon).", "Our DFT code, HSE06 single point with band edges for the step to the valence-band top (4 atoms, 256 k-points): 14 s on 16 vCPUs (Intel Xeon).", "Its runs, timed or not, include those on the perfect crystal, and the semilocal search for the defect's structures."]}}